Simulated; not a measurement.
{"formula": "LiSr2LaTe4", "space_group": "P2/m", "property": "band gap", "method": {"name": "HSE06, without phonons or spin–orbit coupling, but for the values that name the coupling", "program": "dft", "known_error": "In our tests on 150 semiconductors to which it gave 1 to 4 eV, HSE06 missed the measured gap by 0.3 eV on average, and was up to about 1 eV too narrow in ionic ones."}, "notes": ["The change that spin–orbit coupling makes to the gap is from HSE06 made self-consistent with it.", "In our tests on 16 gaps under 4 eV, HSE06 with the coupling was 0.2 eV narrower than measured on average, and it can be 1 eV narrower in an ionic crystal."], "structure": {"cell": {"a": 7.91, "b": 4.638, "c": 7.97, "beta": 109.07}, "sites": [["Li", "1a", 0, 0, 0], ["Sr", "1f", 0, 0.5, 0.5], ["Sr", "1g", 0.5, 0, 0.5], ["La", "1e", 0.5, 0.5, 0], ["Te", "2m", 0.2485, 0, 0.7626], ["Te", "2n", 0.2445, 0.5, 0.2368]], "relaxed_in": "r²SCAN+rVV10", "starting_structure": "a calculated one from the Alexandria database"}, "values": {"band_gap_eV": 1.59, "gap_type": "direct", "valence_top_at": "Γ", "conduction_bottom_at": "Γ", "least_direct_gap_eV": 1.59, "band_gap_with_spin_orbit_eV": 1.32, "least_direct_gap_with_spin_orbit_eV": 1.32}, "ground_state": {"method": "r²SCAN+rVV10", "program": "dft", "energy_above_hull_meV_per_atom": 47, "band_gap_eV": 1.31, "band_gap_with_spin_orbit_eV": 1.08, "magnetic_order": "none"}, "run_times": {"this_property": ["HSE06 single point with band energies (8 atoms, 54 k-points, bands at 6 k-points): 25 s on 16 vCPUs (Intel Xeon).", "HSE06 single point (8 atoms, 18 k-points): 9 s on 16 vCPUs (Intel Xeon).", "HSE06+SOC single point (8 atoms, 18 k-points): 57 s on 16 vCPUs (Intel Xeon).", "Together these used 24 vCPU-minutes."]}}